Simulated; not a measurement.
{"formula": "Sr2AgIn7", "space_group": "P-4m2", "property": "electric field gradients and quadrupole couplings", "method": {"name": "r²SCAN", "program": "dft", "known_error": "In our tests on 74 crystals, 83 quadrupole couplings of various elements lay typically 10% from the measured ones, and within 25% four times in five, though small ones can be far off."}, "notes": ["The gradients are for atoms at rest. Vzz is the tensor's principal value of largest size. A coupling is the size of eQVzz/h, for the isotope's tabulated quadrupole moment Q (Stone, IAEA, INDC(NDS)-0833, 2021). A site's number counts its element's sites in the structure's order.", "Spin–orbit coupling is left out, which can move the gradients at and beside In. In our tests it moved some heavy elements' by next to nothing, and Bi's in Bi₂Se₃ by over half."], "caution": "Some of these results are doubtful; see the notes after them.", "structure": {"cell": {"a": 4.745, "c": 12.399}, "sites": [["Sr", "2g", 0, 0.5, 0.2394], ["Ag", "1a", 0, 0, 0], ["In", "1b", 0.5, 0.5, 0], ["In", "1c", 0.5, 0.5, 0.5], ["In", "1d", 0, 0, 0.5], ["In", "2g", 0, 0.5, 0.6429], ["In", "2g", 0, 0.5, 0.8694]], "relaxed_in": "r²SCAN", "starting_structure": "a calculated one from the Alexandria database"}, "values": {"sites": {"Sr": {"Vzz_1e21_V_per_m2": 1.85, "asymmetry": 0.92, "isotope": "87Sr", "quadrupole_coupling_size_MHz": 13.6, "highest_NQR_line_MHz": 2.11}, "Ag": {"Vzz_1e21_V_per_m2": -4.58, "asymmetry": 0.0}, "In1": {"Vzz_1e21_V_per_m2": -7.15, "asymmetry": 0.0, "Vzz_axis": "along c", "isotope": "115In", "quadrupole_coupling_size_MHz": 133, "highest_NQR_line_MHz": 22.2}, "In2": {"Vzz_1e21_V_per_m2": -7.9, "asymmetry": 0.0, "Vzz_axis": "along c", "isotope": "115In", "quadrupole_coupling_size_MHz": 147, "highest_NQR_line_MHz": 24.6}, "In3": {"Vzz_1e21_V_per_m2": -8.32, "asymmetry": 0.0, "Vzz_axis": "along c", "isotope": "115In", "quadrupole_coupling_size_MHz": 155, "highest_NQR_line_MHz": 25.9}, "In4": {"Vzz_1e21_V_per_m2": -4.69, "asymmetry": 0.24, "Vzz_axis": "along c (towards a neighbouring In)", "isotope": "115In", "quadrupole_coupling_size_MHz": 87.6, "highest_NQR_line_MHz": 14.5}, "In5": {"Vzz_1e21_V_per_m2": 0.43, "asymmetry": 0.25, "Vzz_axis": "along c (towards a neighbouring In)", "isotope": "115In", "quadrupole_coupling_size_MHz": 7.95, "highest_NQR_line_MHz": 1.32}}}, "ground_state": {"method": "r²SCAN", "program": "dft", "energy_above_hull_meV_per_atom": 9, "magnetic_order": "none"}, "notes_on_the_results": {"notes": ["At In5, a coarser mesh of k-points changes the gradient by 12%.", "By Löwdin's projections, In1's p orbital along the axis of Vzz holds 0.79 electrons, and the two across it 0.71 each on average; In2's p orbital along the axis of Vzz holds 0.75 electrons, and the two across it 0.60 each on average; In3's p orbital along the axis of Vzz holds 0.75 electrons, and the two across it 0.60 each on average. These counts move charge from anions to cations, so they compare only between sites with like neighbours, and to about 0.03 electron. In our tests an imbalance of under 0.2 electron followed the gradient poorly.", "At Sr and Ag, a coarser mesh of k-points may change the gradient by up to a quarter, or by 0.04 × 10²¹ V/m² where it is small.", "Where the asymmetry is near 1, Vzz's sign and axis say little."]}, "run_times": {"this_property": ["r²SCAN single point with electric field gradients, 2 runs (10 atoms): 15 s (726 k-points) and 29 s (1,440 k-points) on 16 vCPUs (AMD EPYC).", "r²SCAN single point (10 atoms, 324 k-points): 43 s on 4 vCPUs (AMD EPYC).", "Together these used 15 vCPU-minutes."]}}